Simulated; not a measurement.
{"formula": "TiAu2Zn2", "space_group": "Cmcm", "property": "electric field gradients and quadrupole couplings", "method": {"name": "r²SCAN", "program": "dft", "known_error": "These runs use's own PAW data, which differ from the ground state's."}, "notes": ["The gradients are for atoms at rest. Vzz is the tensor's principal value of largest size. A coupling is the size of eQVzz/h, for the isotope's tabulated quadrupole moment Q (Stone, IAEA, INDC(NDS)-0833, 2021). A site's number counts its element's sites in the structure's order.", "Spin–orbit coupling is left out, which can move the gradients at and beside Au. In our tests it moved some heavy elements' by next to nothing, and Bi's in Bi₂Se₃ by over half."], "caution": "Some of these results are doubtful; see the notes after them.", "values": {"sites": {"Ti": {"Vzz_1e21_V_per_m2": 1.0, "asymmetry": 0.48, "isotope": "49Ti", "quadrupole_coupling_size_MHz": 5.96, "highest_NQR_line_MHz": 1.25}, "Au1": {"Vzz_1e21_V_per_m2": -9.9, "asymmetry": 0.15, "Vzz_axis": "along c", "isotope": "197Au", "quadrupole_coupling_size_MHz": 131, "highest_NQR_line_MHz": 65.7}, "Au2": {"Vzz_1e21_V_per_m2": 7.32, "asymmetry": 0.59, "Vzz_axis": "along a", "isotope": "197Au", "quadrupole_coupling_size_MHz": 96.8, "highest_NQR_line_MHz": 51.1}, "Zn1": {"Vzz_1e21_V_per_m2": 2.83, "asymmetry": 0.53, "isotope": "67Zn", "quadrupole_coupling_size_MHz": 8.35, "highest_NQR_line_MHz": 2.39}, "Zn2": {"Vzz_1e21_V_per_m2": -2.23, "asymmetry": 0.11, "isotope": "67Zn", "quadrupole_coupling_size_MHz": 6.58, "highest_NQR_line_MHz": 1.97}}}, "structure": {"cell": {"a": 4.218, "b": 17.431, "c": 4.311}, "sites": [["Ti", "4c", 0, 0.1483, 0.25], ["Au", "4c", 0, 0.7443, 0.25], ["Au", "4c", 0, 0.9465, 0.25], ["Zn", "4c", 0, 0.3518, 0.25], ["Zn", "4c", 0, 0.5468, 0.25]], "relaxed_in": "r²SCAN", "starting_structure": "a calculated one from the Alexandria database"}, "ground_state": {"method": "r²SCAN", "program": "dft", "energy_above_hull_meV_per_atom": 40, "magnetic_order": "none"}, "notes_on_the_results": {"notes": ["By Löwdin's projections in the DFT code, Au1's d orbitals hold 9.66 electrons, and dxy + dx²−y² − (dxz + dyz)/2 − dz² is −0.03, with z along the axis of Vzz; Au2's d orbitals hold 9.67 electrons, and dxy + dx²−y² − (dxz + dyz)/2 − dz² is −0.05, with z along the axis of Vzz. These counts move charge from anions to cations, so they compare only between sites with like neighbours, and to about 0.03 electron. A positive imbalance makes Vzz more positive, but uneven p orbitals, which aren't counted, often outweigh it.", "The gradient at Au1 and Au2 is less sure than the known error says. Those of linear gold(I) were 11 to 38% too small, and those of square-planar gold(III) up to 1.9 mm/s off, most of all where the measured one is near zero.", "At Ti, Zn1 and Zn2, a coarser mesh of k-points may change the gradient by up to a quarter, or by 0.04 × 10²¹ V/m² where it is small."]}, "run_times": {"this_property": ["r²SCAN single point with electric field gradients (10 atoms, 2,560 k-points): 3.0 min on 4 vCPUs (Intel Xeon).", "r²SCAN single point with electric field gradients on a coarser k-mesh as a check (10 atoms, 1,200 k-points): 61 s on 4 vCPUs (Intel Xeon).", "r²SCAN single point (10 atoms, 540 k-points): 49 s on 4 vCPUs (AMD EPYC).", "Together these used 19 vCPU-minutes."]}}